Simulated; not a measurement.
{"formula": "Sr3AtO7", "space_group": "Cm", "property": "refractive index and optical absorption", "method": {"name": "r²SCAN by independent particles, moved to HSE06's gap, without excitons, local fields, phonons or spin–orbit coupling", "program": "dft", "known_error": "We have no test on magnets, and in our tests on 54 other crystals with direct gaps over 1.2 eV, it missed the refractive index measured below the gap by 3% on average."}, "notes": ["In a magnet one shift for all transitions is crude, and those within an ion's own shell, which colour many such crystals, are missing. If p, d or f levels of At form a band edge, spin–orbit coupling mixes them, which can brighten a weak or forbidden transition, though not one that parity forbids, and can shrink the spread between polarisations.", "The onsets share the error of HSE06's gap. We have no test on such magnets, and in our tests on 44 magnetic insulators of 3d metals HSE06 missed the measured gap by 0.7 eV on average.", "The remaining notes are on the crystal's structure and ground state.", "Nearly all the compounds of At from which the hull is built are copies of like elements' compounds, so a missing competing phase is likelier than usual.", "Spin–orbit coupling, left out unless a result names it, is strong in At. In our r²SCAN tests it raised four astatides' formation energies by 0.2 eV per At atom, lowered KAtF₄'s by as much, and narrowed the astatides' gaps by up to 0.9 eV.", "Where the moments lie on non-metals, the gap in r²SCAN can be far narrower than a hybrid functional's.", "r²SCAN can choose the wrong magnetic order, or give one to a crystal that really has none."], "caution": "The crystal's structure or ground state is in some doubt; see the notes after the results.", "structure": {"cell": {"a": 8.293, "b": 8.046, "c": 6.388, "beta": 122.75}, "sites": [["Sr", "2a", 0, 0, 0], ["Sr", "4b", 0.0015, 0.2796, 0.5124], ["At", "2a", 0.4974, 0, 0.0088], ["O", "2a", 0.3427, 0, 0.1664], ["O", "2a", 0.6607, 0, 0.8622], ["O", "2a", 0.9847, 0, 0.6112], ["O", "4b", 0.149, 0.3143, 0.2453], ["O", "4b", 0.3435, 0.179, 0.7646]], "relaxed_in": "r²SCAN", "starting_structure": "a guess, made by putting other elements into another crystal's structure, with its cell estimated from like compounds, by learned potentials and a fit to DFT's volumes"}, "values": {"refractive_index_at_long_wavelengths": 1.92, "electronic_permittivity": 3.7, "refractive_index_at_589_nm": 2.02, "refractive_index_at_589_nm_by_polarisation": {"at 18° from a": 1.97, "along b": 2.02, "at 51° from c": 2.08}, "birefringence_at_long_wavelengths": 0.068, "birefringence_at_589_nm": 0.11, "abbe_number": null, "onset_of_direct_absorption_at_1_per_μm_eV": 2.68, "onset_above_band_gap_eV": 0.56, "onset_of_direct_absorption_at_10_per_μm_eV": 3.23, "direct_absorption_at_589_nm_per_μm": 0, "efficiency_of_an_ideal_solar_cell_0.5_μm_thick_by_direct_absorption_percent": 7.8}, "ground_state": {"method": "r²SCAN", "program": "dft", "energy_above_hull_meV_per_atom": 110, "magnetic_order": "ferromagnetic", "kind_of_order_is_decided_in_this_method": false}, "notes_on_the_results": {"notes": ["Every transition is moved up by 1.10 eV, which makes the least direct gap 2.24 eV, as in HSE06. The band gap in HSE06 is 2.12 eV, and without phonons nothing is absorbed between the two.", "The transition across r²SCAN's least direct gap, at Γ, is forbidden or nearly so: its Kane energy 2|p|²/m is under 0.01 eV. The first transition at that point whose mean Kane energy is 1 eV or more lies 0.81 eV higher.", "Direct absorption that is under 1 per μm, but can still matter in a thick piece, begins at the least direct gap of 2.24 eV.", "Some polarisation reaches 1 per μm at 2.64 eV, and at 2.75 eV all of them do, a spread of 0.12 eV. The first polarisation lies along b and the last at 14° from a, 90° apart.", "Up to 9 eV, the mean ε₂, smoothed by 0.1 eV, has peaks of 2.2 at 3.4 eV and 6.3 at 8.2 eV.", "The mean index rises by 0.1317 from 656 to 486 nm, for an Abbe number of 7.8, which doesn't count, since the crystal absorbs at or near those wavelengths.", "Sunlight (AM1.5G) offers 12.0 mA/cm² above the band gap of 2.12 eV, of which a film 500 nm thick on a mirror, with no reflection at its front, absorbs 4.7 by direct transitions. With only the radiative loss of a perfect absorber with that gap, a film's efficiency would be 7.8%.", "The remaining notes are on the crystal's structure and ground state.", "The magnetic order is undecided, since the lowest states are too close to rank with confidence.", "The gap depends on the order: in r²SCAN and on the same k-points, another state, with opposed spins and no net moment, has a gap that is 0.08 eV wider."]}, "run_times": {"this_property": ["HSE06 single point with band energies (11 atoms, 36 k-points, bands at 4 k-points, spin-polarised): 78 s on 16 vCPUs (Intel Xeon).", "r²SCAN single point with independent-particle optics, 2 runs (11 atoms, 256 k-points, spin-polarised): 23 s (1 k-point for the optics, 31 empty bands) and 5.9 min (53 empty bands, k·p interpolation between the k-points) on 16 vCPUs.", "Together these used 2.0 vCPU-hours."]}}